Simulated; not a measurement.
{"formula": "Cs2Al2O(AsO4)2", "space_group": "P-1", "property": "band gap under pressure", "method": {"name": "r²SCAN, from cells of slightly less and more volume with the shape and atoms relaxed, at 0 K", "program": "dft", "known_error": "In our tests of r²SCAN on nine mostly stiff crystals without moments, the gap's dE/d ln V was on average 1.0 eV from the measured one and its dE/dP 7 meV per GPa, though a soft crystal's error per GPa can be many times that."}, "notes": ["The remaining notes are on the crystal's structure and ground state.", "The gap in r²SCAN is typically 20 to 30% too narrow, by our tests."], "values": {"gap_slope_with_pressure_meV_per_GPa": 77.3, "gap_slope_with_log_volume_eV": -2.19, "least_direct_gap_slope_with_log_volume_eV": -2.11, "hydrostatic_bulk_modulus_GPa": 28.3}, "structure": {"cell": {"a": 5.028, "b": 7.25, "c": 8.212, "alpha": 95.26, "beta": 107.07, "gamma": 108.25}, "sites": [["Cs", "2i", 0.2141, 0.801, 0.6538], ["Al", "2i", 0.1659, 0.2329, 0.9751], ["As", "2i", 0.375, 0.6481, 0.2253], ["O", "1a", 0, 0, 0], ["O", "2i", 0.0431, 0.6805, 0.1926], ["O", "2i", 0.2887, 0.3984, 0.1777], ["O", "2i", 0.4017, 0.2492, 0.5745], ["O", "2i", 0.5075, 0.7516, 0.0736]], "relaxed_in": "r²SCAN", "starting_structure": "a calculated one from the Materials Cloud three-dimensional crystals database, as copied in the data set Massive Atomic Diversity"}, "ground_state": {"method": "r²SCAN", "program": "dft", "energy_above_hull_meV_per_atom": 0, "band_gap_eV": 4.79, "magnetic_order": "none"}, "notes_on_the_results": {"notes": ["With 2% less and more volume (steps of 0.02 in ln V), and the shape and atoms relaxed, the pressure changes by +0.60 and −0.53 GPa, which is a bulk modulus of 28.3 GPa. Each 1% of volume changes a by 0.25%, b by 0.24% and c by 0.54%, and the angles too.", "The r²SCAN gap changes by +44 meV when squeezed and by −44 meV when stretched, so dE/d ln V is −2.19 eV and dE/dP is 77.3 meV per GPa.", "The least direct gap changes by +42 meV when squeezed and by −42 meV when stretched, so its dE/d ln V is −2.11 eV and its dE/dP is 74.5 meV per GPa."]}, "run_times": {"this_property": ["r²SCAN relaxation in a fixed cell, 9 runs (15 atoms, 168 k-points): from 20 s (2 steps) to 36 s (5 steps) on 16 vCPUs (AMD EPYC), summing to 4.4 min.", "r²SCAN single point with band energies, 3 runs (15 atoms, 45 k-points): from 10 s (bands at 67 k-points) to 16 s (bands at 83 k-points) on 16 vCPUs (AMD EPYC), summing to 38 s.", "Together these used 81 vCPU-minutes."]}}